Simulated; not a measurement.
{"material": "LaScO₃/Sr₀.₅Pb₀.₅Sn₀.₇₅Ge₀.₂₅O₃ on PbHf₀.₂₅Sn₀.₇₅O₃(001)", "family": "junctions of perovskite oxides", "design": {"substrate": "PbHf0.25Sn0.75O3", "face": "001", "first": "LaScO3", "second": "Sr0.5Pb0.5Sn0.75Ge0.25O3"}, "junction": "LaScO₃/Sr₀.₅Pb₀.₅Sn₀.₇₅Ge₀.₂₅O₃ on PbHf₀.₂₅Sn₀.₇₅O₃(001)", "structure": "perovskite", "substrate": "PbHf₀.₂₅Sn₀.₇₅O₃", "face": "(001)", "method": {"program": "dft", "version": "0.2.0 for most permittivities and relaxations of superlattices", "settings": "PAW at 520 eV. Each layer is relaxed in r²SCAN as a strained bulk crystal. Its band edges are those of a dielectric-dependent hybrid, which is PBE0 with its share of exact exchange set once to the inverse of the layer's electronic permittivity in r²SCAN. r²SCAN adds the shifts from a finer k-mesh and from spin–orbit coupling. The potentials at the atoms of an r²SCAN superlattice line up the two layers, whose middles are held while the interfaces relax, and the barriers are the mean of its two interfaces'."}, "check_against_measurements": {"summary": "The barrier for holes was compared with five measured junctions (Schafranek et al., 2011; Treske et al., 2015; Baniecki et al., 2017; Kim et al., 2019; Hoffmann et al., 2026), which are too few for a verdict. Two of the five are photoemission values that their authors think 0.3 and 0.4 eV too small, and two more junctions were left out since laboratories disagree. Its mean error was 0.58 eV in a value, more than the measured values' mean size of 0.34 eV, and 0.43 eV in a change between two junctions, which beats predicting no change (0.73 eV) only through one of the five. Two barriers calculated as 1.1 eV were measured as 0.16 and 0.30 eV, and one calculated as −0.54 eV as 0.15 eV. HSE06, which hadn't been chosen beforehand, did better on the same five, with 0.37 eV in a value and 0.16 eV in a change. The barrier for electrons did worse than predicting no change, with a mean error of 1.2 eV on six junctions, whose values were derived from valence offsets and gaps, or from tunnelling fits that their authors call underestimates (Kim et al., 2017 and 2019; Cho et al., 2021). Alloys and the gaps are unchecked.", "properties": {"barrier for holes": {"bar": "missed, with too few cases, an error in a change of 0.43 eV, against a bar of 0.35 and 0.73 for predicting no change, and an error in a value of 0.58 eV, against a bar of 0.17", "least_change_taken_as_resolved": "0.75 eV"}}, "failed": {"barrier for electrons": "an error in a change of 0.83 eV, against a bar of 0.13 and 0.27 for predicting no change"}}, "warnings": "An alloy is one small ordered cell, the interfaces are undoped, and the atoms don't vibrate. Whether a layer could be grown, or would relax its strain, separate or take another structure, is untested. Each bulk layer keeps a centre of inversion, so a ferroelectric is calculated unpolarised. The superlattice's free planes can polarise. In five junctions with a titanate, barring their moves in the plane changed the r²SCAN line-up by up to 0.05 eV. Relaxed in the DFT code's r²SCAN, eleven alloys' lattice constants lay from 0.1% below to 0.8% above the interpolated ones, so an alloy's strains can be out by that much. Two B cations in equal amounts are in rock-salt order, whose gap may be far from a random alloy's. The layers share an AO plane at one interface and a BO₂ plane at the other, and the barriers are the mean of the two. Those planes leave no charge even where the cations' valences differ, so any electron gas is left out.", "definitions": "The barrier for electrons is the second layer's conduction edge less the first's, and that for holes is the first's valence edge less the second's. Of the four methods, the last is the result, and the only one that the check against measurements speaks of. The substrate only sets the lattice in the plane. Strain is positive under tension, against a lattice that in an alloy is interpolated linearly between calculated ones.", "barriers_from_the_first_layer_into_the_second_eV": {"r²SCAN": {"electrons": -2.348, "holes": -0.343}, "HSE06": {"electrons": -2.887, "holes": -0.443}, "dielectric-dependent hybrid": {"electrons": -2.892, "holes": -0.48}, "that hybrid with spin–orbit coupling": {"electrons": -2.91, "holes": -0.463}}, "calculated_alignment": "straddling (type I)", "layers": [{"material": "LaScO₃", "is_an_ordered_model_of_an_alloy": false, "strains_along_the_cell_vectors_in_the_plane_percent": [0.7, 0.7], "principal_strains_in_the_plane_percent": [0.7, 0.7], "strain_along_the_growth_percent": -0.67, "mean_bonds_A": {"Sc–O": 2.111}, "mean_B_O_B_angles_degrees": {"in the plane": 149.5, "across the plane": 146.6}, "electronic_permittivity_r2scan": 4.63, "share_of_exact_exchange": 0.216, "orbitals_of_the_edges_r2scan": {"valence": {"O 2p": 0.959, "La 5p": 0.011, "La 5d": 0.02, "La 4f": 0.006}, "conduction": {"O 2p": 0.021, "Sc 3d": 0.629, "La 5d": 0.097, "La 4f": 0.252}}, "gap_eV": {"r²SCAN": 4.414, "HSE06": 5.751, "dielectric-dependent hybrid": 6.147, "that hybrid with spin–orbit coupling": 6.138}, "structure_before_relaxing_A": {"symbols": ["O", "O", "O", "O", "O", "O", "O", "O", "O", "O", "O", "O", "Sc", "Sc", "Sc", "Sc", "La", "La", "La", "La"], "cell": [[5.773, 0.0, 0.0], [0.0, 5.773, 0.0], [0.0, 0.0, 8.07325]], "positions": [[1.298925, 1.587575, -0.201848], [4.185425, 1.298925, 0.201848], [1.587575, 4.474075, -0.201848], [4.474075, 4.185425, 0.201848], [0.288626, 0.0, 2.018313], [2.597874, 2.8865, 2.018313], [1.298925, 1.587575, 4.238473], [4.185425, 1.298925, 3.834777], [1.587575, 4.474075, 4.238473], [4.474075, 4.185425, 3.834777], [-0.288626, 0.0, 6.054938], [3.175126, 2.8865, 6.054938], [0.0, 0.0, 0.0], [2.8865, 2.8865, 0.0], [0.0, 0.0, 4.036625], [2.8865, 2.8865, 4.036625], [2.8865, 0.0, 2.018313], [0.0, 2.8865, 2.018313], [2.8865, 0.0, 6.054938], [0.0, 2.8865, 6.054938]]}, "structure_after_relaxing_A": {"symbols": ["O", "O", "O", "O", "O", "O", "O", "O", "O", "O", "O", "O", "Sc", "Sc", "Sc", "Sc", "La", "La", "La", "La"], "cell": [[5.773, 0.0, 0.0], [0.0, 5.773, 0.0], [0.0, 0.0, 8.0527]], "positions": [[1.190415, 1.704212, 7.631746], [4.076915, 1.182288, 0.420954], [1.696085, 4.590712, 7.631746], [4.582585, 4.068788, 0.420954], [0.574765, 0.184879, 2.013175], [2.311735, 3.071379, 2.013175], [1.190415, 1.704212, 4.447304], [4.076915, 1.182288, 3.605396], [1.696085, 4.590712, 4.447304], [4.582585, 4.068788, 3.605396], [5.198235, -0.184879, 6.039525], [3.461265, 2.701621, 6.039525], [-0.0, 0.0, -0.0], [2.8865, 2.8865, -0.0], [0.0, 0.0, 4.02635], [2.8865, 2.8865, 4.02635], [2.938379, -0.235745, 2.013175], [-0.051879, 2.650755, 2.013175], [2.834621, 0.235745, 6.039525], [0.051879, 3.122245, 6.039525]]}}, {"material": "Sr₀.₅Pb₀.₅Sn₀.₇₅Ge₀.₂₅O₃", "is_an_ordered_model_of_an_alloy": true, "strains_along_the_cell_vectors_in_the_plane_percent": [2.05, 2.05], "principal_strains_in_the_plane_percent": [2.05, 2.05], "strain_along_the_growth_percent": -1.61, "mean_bonds_A": {"Sn–O": 2.07, "Ge–O": 1.951}, "mean_B_O_B_angles_degrees": {"in the plane": 164.3, "across the plane": 159.7}, "electronic_permittivity_r2scan": 4.84, "share_of_exact_exchange": 0.207, "orbitals_of_the_edges_r2scan": {"valence": {"O 2p": 0.787, "Pb 6s": 0.197, "Pb 6p": 0.006}, "conduction": {"O 2s": 0.149, "O 2p": 0.266, "Sn 5s": 0.419, "Ge 4s": 0.126, "Sr 5s": 0.009, "Pb 6s": 0.028}}, "gap_eV": {"r²SCAN": 1.722, "HSE06": 2.42, "dielectric-dependent hybrid": 2.775, "that hybrid with spin–orbit coupling": 2.765}, "structure_before_relaxing_A": {"symbols": ["O", "O", "O", "O", "O", "O", "O", "O", "O", "O", "O", "O", "Sn", "Sn", "Sn", "Ge", "Sr", "Pb", "Sr", "Pb"], "cell": [[5.773, 0.0, 0.0], [0.0, 5.773, 0.0], [0.0, 0.0, 7.90316]], "positions": [[1.298925, 1.587575, -0.197584], [4.185425, 1.298925, 0.197584], [1.587575, 4.474075, -0.197584], [4.474075, 4.185425, 0.197584], [0.288643, 0.0, 1.97579], [2.597857, 2.8865, 1.97579], [1.298925, 1.587575, 4.149164], [4.185425, 1.298925, 3.753996], [1.587575, 4.474075, 4.149164], [4.474075, 4.185425, 3.753996], [-0.288643, 0.0, 5.92737], [3.175143, 2.8865, 5.92737], [0.0, 0.0, 0.0], [2.8865, 2.8865, 0.0], [0.0, 0.0, 3.95158], [2.8865, 2.8865, 3.95158], [2.8865, 0.0, 1.97579], [0.0, 2.8865, 1.97579], [2.8865, 0.0, 5.92737], [0.0, 2.8865, 5.92737]]}, "structure_after_relaxing_A": {"symbols": ["O", "O", "O", "O", "O", "O", "O", "O", "O", "O", "O", "O", "Sn", "Sn", "Sn", "Ge", "Sr", "Pb", "Sr", "Pb"], "cell": [[5.773, 0.0, 0.0], [0.0, 5.773, 0.0], [0.032764, 0.000381, 7.871237]], "positions": [[1.502693, 1.426721, 7.57579], [4.291971, 1.415412, 0.294569], [1.513793, 4.357969, 7.576667], [4.303071, 4.346659, 0.295446], [0.39462, -0.000676, 1.9806], [2.57888, 2.889767, 2.084169], [1.525089, 1.480696, 4.199736], [4.275166, 1.474999, 3.670152], [1.530598, 4.298382, 4.201084], [4.280675, 4.292685, 3.671501], [5.411144, 0.001057, 5.890636], [3.226884, 2.883614, 5.787068], [-0.0, -0.0, 0.0], [2.8865, 2.8865, 0.0], [0.016382, 0.00019, 3.935618], [2.902882, 2.88669, 3.935618], [2.897682, -0.004733, 2.015141], [-0.134163, 2.885176, 2.037104], [2.908082, 0.005114, 5.856095], [0.166927, 2.888205, 5.834132]]}}], "superlattice": {"thicknesses_A": {"LaScO₃": 22.1, "Sr₀.₅Pb₀.₅Sn₀.₇₅Ge₀.₂₅O₃": 25.6}, "atoms_held": [1, 3, 6, 8, 11, 14, 17, 20, 23, 26, 29, 31, 34, 36, 39, 42, 45, 48, 51, 53, 56, 59, 63, 66, 70, 73, 76, 79, 82, 85, 89, 92, 95, 98, 102, 105, 108, 111, 115, 118], "structure_before_relaxing_A": {"symbols": ["O", "O", "O", "O", "O", "O", "O", "O", "O", "O", "O", "O", "O", "O", "O", "O", "O", "O", "O", "O", "O", "O", "O", "O", "O", "O", "O", "O", "O", "O", "O", "O", "O", "Sc", "Sc", "Sc", "Sc", "Sc", "Sc", "Sc", "Sc", "Sc", "Sc", "Sc", "La", "La", "La", "La", "La", "La", "La", "La", "La", "La", "La", "O", "O", "O", "O", "O", "O", "O", "O", "O", "O", "O", "O", "O", "O", "O", "O", "O", "O", "O", "O", "O", "O", "O", "O", "O", "O", "O", "O", "O", "O", "O", "O", "O", "O", "O", "O", "O", "O", "O", "Sn", "Sn", "Sn", "Sn", "Sn", "Sn", "Sn", "Sn", "Sn", "Sn", "Ge", "Ge", "Ge", "Sr", "Sr", "Sr", "Pb", "Pb", "Pb", "Sr", "Sr", "Sr", "Sr", "Pb", "Pb", "Pb"], "cell": [[5.773, 0.0, 0.0], [0.0, 5.773, 0.0], [0.106483, 0.001238, 47.726445]], "positions": [[1.296898, 1.70545, 47.305491], [1.190415, 1.704212, 7.631746], [1.190415, 1.704212, 15.684446], [4.076915, 1.182288, 8.473654], [4.076915, 1.182288, 16.526354], [1.802568, 4.59195, 47.305491], [1.696085, 4.590712, 7.631746], [1.696085, 4.590712, 15.684446], [4.582585, 4.068788, 8.473654], [4.582585, 4.068788, 16.526354], [0.574765, 0.184879, 2.013175], [0.574765, 0.184879, 10.065875], [0.574765, 0.184879, 18.118575], [2.311735, 3.071379, 2.013175], [2.311735, 3.071379, 10.065875], [2.311735, 3.071379, 18.118575], [1.190415, 1.704212, 4.447304], [1.190415, 1.704212, 12.500004], [1.190415, 1.704212, 20.552704], [4.076915, 1.182288, 3.605396], [4.076915, 1.182288, 11.658096], [4.076915, 1.182288, 19.710796], [1.696085, 4.590712, 4.447304], [1.696085, 4.590712, 12.500004], [1.696085, 4.590712, 20.552704], [4.582585, 4.068788, 3.605396], [4.582585, 4.068788, 11.658096], [4.582585, 4.068788, 19.710796], [5.198235, 5.588121, 6.039525], [5.198235, 5.588121, 14.092225], [3.461265, 2.701621, 6.039525], [3.461265, 2.701621, 14.092225], [3.461265, 2.701621, 22.144925], [-0.0, -0.0, -0.0], [5.773, 5.773, 8.0527], [5.773, 5.773, 16.1054], [2.8865, 2.8865, 8.0527], [2.8865, 2.8865, 16.1054], [5.773, 5.773, 4.02635], [5.773, 5.773, 12.07905], [5.773, 5.773, 20.13175], [2.8865, 2.8865, 4.02635], [2.8865, 2.8865, 12.07905], [2.8865, 2.8865, 20.13175], [2.938379, 5.537255, 2.013175], [2.938379, 5.537255, 10.065875], [2.938379, 5.537255, 18.118575], [5.721121, 2.650755, 2.013175], [5.721121, 2.650755, 10.065875], [5.721121, 2.650755, 18.118575], [2.834621, 0.235745, 6.039525], [2.834621, 0.235745, 14.092225], [0.051879, 3.122245, 6.039525], [0.051879, 3.122245, 14.092225], [0.051879, 3.122245, 22.144925], [1.47812, 1.426435, 23.817288], [1.510884, 1.426816, 31.688525], [1.543648, 1.427197, 39.559762], [4.300162, 1.415507, 24.407304], [4.332926, 1.415888, 32.278541], [4.36569, 1.416269, 40.149778], [4.291971, 1.415412, 0.294569], [1.48922, 4.357683, 23.818165], [1.521984, 4.358064, 31.689402], [1.554748, 4.358445, 39.560639], [4.311262, 4.346754, 24.408181], [4.344026, 4.347135, 32.279418], [4.37679, 4.347516, 40.150655], [4.303071, 4.346659, 0.295446], [0.402811, 5.772419, 26.093335], [0.435575, 5.7728, 33.964572], [0.468339, 5.773181, 41.835809], [2.587071, 2.889862, 26.196904], [2.619835, 2.890243, 34.068141], [2.652599, 2.890624, 41.939378], [1.53328, 1.480791, 28.312471], [1.566044, 1.481172, 36.183708], [1.598808, 1.481553, 44.054945], [4.283357, 1.475094, 27.782887], [4.316121, 1.475475, 35.654124], [4.348885, 1.475856, 43.525361], [1.538789, 4.298477, 28.313819], [1.571553, 4.298858, 36.185056], [1.604317, 4.299239, 44.056293], [4.288866, 4.29278, 27.784236], [4.32163, 4.293161, 35.655473], [4.354394, 4.293542, 43.52671], [5.386571, 0.000771, 22.132134], [5.419335, 0.001152, 30.003371], [5.452099, 0.001533, 37.874608], [5.484863, 0.001914, 45.745845], [3.235075, 2.883709, 29.899803], [3.267839, 2.88409, 37.77104], [3.300603, 2.884471, 45.642277], [5.781191, 5.773095, 24.112735], [5.813955, 5.773476, 31.983972], [5.846719, 5.773857, 39.855209], [2.894691, 2.886595, 24.112735], [2.927455, 2.886976, 31.983972], [2.960219, 2.887357, 39.855209], [2.8865, 2.8865, 0.0], [5.797573, 5.773285, 28.048353], [5.830337, 5.773666, 35.91959], [5.863101, 5.774047, 43.790827], [2.911073, 2.886785, 28.048353], [2.943837, 2.887166, 35.91959], [2.976601, 2.887547, 43.790827], [2.905873, 5.768362, 26.127876], [2.938637, 5.768743, 33.999113], [2.971401, 5.769124, 41.87035], [5.647028, 2.885271, 26.149839], [5.679792, 2.885652, 34.021076], [5.712556, 2.886033, 41.892313], [2.883509, 0.004828, 22.097593], [2.916273, 0.005209, 29.96883], [2.949037, 0.00559, 37.840067], [2.981801, 0.005971, 45.711304], [0.175118, 2.8883, 29.946867], [0.207882, 2.888681, 37.818104], [0.240646, 2.889062, 45.689341]]}, "structure_after_relaxing_A": {"symbols": ["O", "O", "O", "O", "O", "O", "O", "O", "O", "O", "O", "O", "O", "O", "O", "O", "O", "O", "O", "O", "O", "O", "O", "O", "O", "O", "O", "O", "O", "O", "O", "O", "O", "Sc", "Sc", "Sc", "Sc", "Sc", "Sc", "Sc", "Sc", "Sc", "Sc", "Sc", "La", "La", "La", "La", "La", "La", "La", "La", "La", "La", "La", "O", "O", "O", "O", "O", "O", "O", "O", "O", "O", "O", "O", "O", "O", "O", "O", "O", "O", "O", "O", "O", "O", "O", "O", "O", "O", "O", "O", "O", "O", "O", "O", "O", "O", "O", "O", "O", "O", "O", "Sn", "Sn", "Sn", "Sn", "Sn", "Sn", "Sn", "Sn", "Sn", "Sn", "Ge", "Ge", "Ge", "Sr", "Sr", "Sr", "Pb", "Pb", "Pb", "Sr", "Sr", "Sr", "Sr", "Pb", "Pb", "Pb"], "cell": [[5.773, 0.0, 0.0], [0.0, 5.773, 0.0], [0.106483, 0.001238, 47.726445]], "positions": [[1.350641, 1.699398, 47.509667], [1.190415, 1.704212, 7.631746], [1.188708, 1.706119, 15.675277], [4.076915, 1.182288, 8.473654], [4.072136, 1.179544, 16.518556], [1.857574, 4.609422, 47.533589], [1.696085, 4.590712, 7.631746], [1.69426, 4.592113, 15.679706], [4.582585, 4.068788, 8.473654], [4.581072, 4.073023, 16.529009], [0.519882, 0.176203, 2.033174], [0.574765, 0.184879, 10.065875], [0.56754, 0.190818, 18.101796], [2.363589, 3.026674, 2.019127], [2.311735, 3.071379, 10.065875], [2.325021, 3.060688, 18.099796], [1.186184, 1.716042, 4.43503], [1.190415, 1.704212, 12.500004], [1.133652, 1.739079, 20.471941], [4.074264, 1.183792, 3.621603], [4.076915, 1.182288, 11.658096], [4.073148, 1.193299, 19.708997], [1.711271, 4.603594, 4.424162], [1.696085, 4.590712, 12.500004], [1.624149, 4.530647, 20.459754], [4.596979, 4.059229, 3.626825], [4.582585, 4.068788, 11.658096], [4.564174, 4.070687, 19.756498], [5.199131, 5.586525, 6.044851], [5.198235, 5.588121, 14.092225], [3.460642, 2.700656, 6.043167], [3.461265, 2.701621, 14.092225], [3.388401, 2.796657, 22.165489], [0.051694, -0.049849, 0.005672], [5.773, 5.773, 8.0527], [5.768899, 5.777755, 16.09899], [2.8865, 2.8865, 8.0527], [2.887573, 2.886626, 16.100968], [5.761705, 5.772253, 4.036158], [5.773, 5.773, 12.07905], [5.787002, 5.776542, 20.098728], [2.902153, 2.894591, 4.040504], [2.8865, 2.8865, 12.07905], [2.853204, 2.875943, 20.109026], [2.90796, 5.579589, 2.011399], [2.938379, 5.537255, 10.065875], [2.933292, 5.539287, 18.119357], [5.725803, 2.646803, 2.018004], [5.721121, 2.650755, 10.065875], [5.721765, 2.661175, 18.125716], [2.834227, 0.237457, 6.042493], [2.834621, 0.235745, 14.092225], [0.052627, 3.121459, 6.041091], [0.051879, 3.122245, 14.092225], [0.041934, 3.113033, 22.036312], [1.27065, 1.618334, 23.747145], [1.510884, 1.426816, 31.688525], [1.546728, 1.421695, 39.556833], [4.140433, 1.260699, 24.450571], [4.332926, 1.415888, 32.278541], [4.37994, 1.434817, 40.147863], [4.122359, 1.298115, 0.410108], [1.575429, 4.45162, 23.788991], [1.521984, 4.358064, 31.689402], [1.543347, 4.353402, 39.554958], [4.47808, 4.174289, 24.450353], [4.344026, 4.347135, 32.279418], [4.353611, 4.372997, 40.132685], [4.485833, 4.146683, 0.447437], [0.422147, 5.749822, 26.091455], [0.435575, 5.7728, 33.964572], [0.45823, 5.858305, 41.839096], [2.567388, 2.93382, 26.211274], [2.619835, 2.890243, 34.068141], [2.647436, 2.906099, 41.922431], [1.520038, 1.489151, 28.322729], [1.566044, 1.481172, 36.183708], [1.573095, 1.530074, 44.034683], [4.238583, 1.429703, 27.797075], [4.316121, 1.475475, 35.654124], [4.336638, 1.488647, 43.508732], [1.558911, 4.309457, 28.325513], [1.571553, 4.298858, 36.185056], [1.669508, 4.351282, 44.037207], [4.326485, 4.252769, 27.799677], [4.32163, 4.293161, 35.655473], [4.352112, 4.294628, 43.537096], [5.333971, -0.152353, 22.15144], [5.42165, -0.020388, 30.004565], [5.452099, 0.001533, 37.874608], [5.519514, 0.136819, 45.734975], [3.238667, 2.874617, 29.907267], [3.267839, 2.88409, 37.77104], [3.315049, 2.823093, 45.645454], [5.751347, 5.801094, 24.112403], [5.813955, 5.773476, 31.983972], [5.844032, 5.762514, 39.854046], [2.893096, 2.879191, 24.150075], [2.927455, 2.886976, 31.983972], [2.95893, 2.89179, 39.852509], [2.876215, 2.90377, -0.021463], [5.801339, 5.77861, 28.051038], [5.830337, 5.773666, 35.91959], [5.863298, 5.721938, 43.793655], [2.914228, 2.860236, 28.0645], [2.943837, 2.887166, 35.91959], [2.967929, 2.911115, 43.774615], [2.910176, 5.664598, 26.169545], [2.938637, 5.768743, 33.999113], [2.967664, 5.76106, 41.867158], [5.677135, 2.888277, 26.180929], [5.679792, 2.885652, 34.021076], [5.715711, 2.789134, 41.888353], [2.844576, 0.171335, 22.06879], [2.920155, 0.011695, 29.980245], [2.949037, 0.00559, 37.840067], [2.9977, 0.092209, 45.676424], [0.1733, 2.91461, 29.961319], [0.207882, 2.888681, 37.818104], [0.178833, 2.74619, 45.660083]]}}, "run_times": ["r²SCAN relaxation of a strained layer in the DFT code, 4 runs (20 atoms): 54 to 143 s each on 16 vCPUs (Intel Xeon).", "r²SCAN bands and permittivity of a strained layer in the DFT code, 2 runs (20 atoms): 88 to 181 s each on 16 vCPUs (Intel Xeon).", "r²SCAN, HSE06, dielectric-dependent hybrid and spin–orbit levels of a strained layer in the DFT code, 2 runs (20 atoms): 245 to 314 s each on 16 vCPUs (Intel Xeon).", "r²SCAN relaxation of the superlattice (120 atoms): 868 s on 16 vCPUs (Intel Xeon)."]}